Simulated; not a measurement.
{"formula": "Cu3Au2Zn3", "space_group": "Pmmm", "property": "plasma frequency and Fermi velocity", "method": {"name": "r²SCAN", "program": "The DFT code and BoltzTraP2 26.3.1", "known_error": "In our tests on 28 metals, its plasma frequencies missed the measured ones by 13% in the median and were mostly too high, most of all in the magnets Fe and FeSn, at 1.7 and 2.6 times the measured."}, "notes": ["BoltzTraP2 interpolated the bands from 2047 irreducible k-points. The sums over the Fermi surface are at 300 K, without spin–orbit coupling. The plasma frequency is Drude's, unscreened. All electrons are taken to have one mean free path λ, which isn't calculated. Correlations that make electrons heavier are left out."], "structure": {"cell": {"a": 3.855, "b": 3.84, "c": 7.47}, "sites": [["Cu", "1a", 0, 0, 0], ["Cu", "2s", 0.5, 0, 0.2474], ["Au", "2r", 0, 0.5, 0.2484], ["Zn", "1c", 0, 0, 0.5], ["Zn", "1f", 0.5, 0.5, 0], ["Zn", "1h", 0.5, 0.5, 0.5]], "relaxed_in": "r²SCAN", "starting_structure": "a calculated one from the Alexandria database"}, "values": {"plasma_frequency_eV": 8.56, "rms_fermi_velocity_1e5_m_per_s": 11.9, "resistivity_times_mean_free_path_1e-16_ohm_m2": 8.25, "lowest_plasma_frequency_eV": 8.4, "highest_plasma_frequency_eV": 8.73, "resistivity_times_mean_free_path_along_best_axis_1e-16_ohm_m2": 8.11, "resistivity_times_mean_free_path_along_worst_axis_1e-16_ohm_m2": 8.39}, "ground_state": {"method": "r²SCAN", "program": "dft", "energy_above_hull_meV_per_atom": 15, "magnetic_order": "none"}, "notes_on_the_results": {"notes": ["The plasma frequency is 8.73 eV along c, 8.55 along a and 8.40 along b, with a root mean square of 8.56. On their own k-mesh, these sums have 0.27 states per eV and atom at the Fermi level.", "The resistivity times λ is 8.11 × 10⁻¹⁶ Ω m² along a, 8.25 along b and 8.39 along c, with a harmonic mean of 8.25."]}, "run_times": {"this_property": ["r²SCAN single point with band energies (8 atoms, 392 k-points, bands at 125 k-points): 24 s on 4 vCPUs (AMD EPYC).", "r²SCAN single point with band energies, 7 runs (8 atoms, 392 k-points): from 7 s (bands at 320 k-points) to 15 s (bands at 1,024 k-points) on 16 vCPUs (AMD EPYC), summing to 80 s.", "BoltzTraP2, band interpolation and Boltzmann transport, 4 runs (8 atoms, 5 bands): from 10 s (125 irreducible k-points) to 31 s (2,047 irreducible k-points) on 4 vCPUs (AMD EPYC), summing to 67 s.", "Together these used 27 vCPU-minutes."]}}